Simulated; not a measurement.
{"formula": "Cu3Mo2O9", "space_group": "P-1", "property": "dielectric response", "method": {"name": "r²SCAN finite displacements for the vibrations and the Born charges, by forces and Berry phases, and PBEsol+U (U = 7 eV on Cu and 4.38 eV on Mo) perturbation theory for the electronic permittivity, at 0 K, in its magnetic order", "program": "dft", "known_error": "In our tests on magnetic insulators, nearly all with a U, PBEsol's electronic permittivity on its own structures was typically 17% above the measured one (17 crystals, whose mean errors ran from 5 to 40%), and in CrN, where it stood in as it does here, both permittivities were about 35% above those of one measured film."}, "notes": ["The indices and the reflectance, at normal incidence, hold well below the gap and above the vibrations, and the polarisability is by Clausius and Mossotti's relation. A single permittivity is a mean over directions, and the single index and the reflectance follow from the mean electronic permittivity. The principal indices are listed lowest first, and the birefringence is their spread.", "Tensors have x along a and y in the plane of a and b, and a Born tensor is that of the atom at its site's listed position, with a row for each direction of the field. An element's sites are numbered in the structure's order.", "The listed frequencies are harmonic, at Γ and transverse, with each degenerate set given once. Stability away from Γ wasn't calculated.", "The remaining notes are on the crystal's structure and ground state.", "r²SCAN can choose the wrong magnetic order, or give one to a crystal that really has none."], "caution": "Some of these results are doubtful; see the notes after them.", "structure": {"cell": {"a": 7.274, "b": 7.779, "c": 8.066, "alpha": 66.25, "beta": 89.91, "gamma": 66.54}, "sites": [["Cu", "2i", 0.0691, 0.1537, 0.4751], ["Cu", "2i", 0.1311, 0.7847, 0.9085], ["Cu", "2i", 0.2895, 0.905, 0.2689], ["Mo", "2i", 0.2042, 0.285, 0.8125], ["Mo", "2i", 0.4381, 0.3292, 0.2921], ["O", "2i", 0.0287, 0.0185, 0.3346], ["O", "2i", 0.1225, 0.5397, 0.7856], ["O", "2i", 0.0923, 0.2896, 0.6178], ["O", "2i", 0.1371, 0.1271, 0.0227], ["O", "2i", 0.2566, 0.5941, 0.1625], ["O", "2i", 0.3073, 0.1705, 0.3593], ["O", "2i", 0.3885, 0.7599, 0.8407], ["O", "2i", 0.4231, 0.6969, 0.5134], ["O", "2i", 0.4686, 0.1776, 0.8272]], "relaxed_in": "r²SCAN", "starting_structure": "a calculated one from the Materials Project"}, "values": {"static_permittivity": 8.11, "electronic_permittivity": 4.68, "ionic_permittivity": 3.43, "refractive_index": 2.16, "principal_refractive_indices": [1.998, 2.212, 2.271], "birefringence": 0.273, "reflectance_below_the_gap": 0.135, "electronic_polarisability_Å3_per_formula_unit": 24.7, "static_permittivity_tensor": [[8.19, -0.68, 0.25], [-0.68, 7.62, -0.85], [0.25, -0.85, 8.52]], "electronic_permittivity_tensor": [[4.83, -0.31, -0.16], [-0.31, 4.13, -0.11], [-0.16, -0.11, 5.08]], "born_charges_e": [{"site": "Cu1", "mean": 2.05, "tensor": [[2.28, 0.35, -0.33], [0.43, 1.88, -0.22], [-0.06, 0.4, 1.98]]}, {"site": "Cu2", "mean": 2.23, "tensor": [[2.37, -0.47, 0.23], [-0.5, 1.71, -0.26], [-0.23, -0.14, 2.62]]}, {"site": "Cu3", "mean": 2.14, "tensor": [[2.19, -0.67, -0.02], [-0.51, 1.83, 0.19], [-0.04, -0.18, 2.38]]}, {"site": "Mo1", "mean": 4.5, "tensor": [[4.44, -0.15, 0.01], [-0.41, 4.23, 0.67], [-0.57, -0.16, 4.82]]}, {"site": "Mo2", "mean": 4.28, "tensor": [[4.59, -0.18, -0.4], [-0.25, 3.77, -0.44], [0.41, -0.88, 4.48]]}, {"site": "O1", "mean": -1.34, "tensor": [[-1.48, 0.14, 0.08], [-0.08, -1.16, 0.16], [-0.1, -0.15, -1.36]]}, {"site": "O2", "mean": -1.62, "tensor": [[-0.75, -0.2, -0.14], [-0.31, -3.25, 0.38], [-0.03, 0.54, -0.86]]}, {"site": "O3", "mean": -1.62, "tensor": [[-1.2, -0.6, -0.92], [-0.66, -1.33, -1.2], [-0.98, -1.13, -2.33]]}, {"site": "O4", "mean": -2.1, "tensor": [[-1.79, -0.04, 1.09], [0.3, -0.88, -0.06], [1.73, 0.55, -3.65]]}, {"site": "O5", "mean": -1.97, "tensor": [[-1.06, 0.63, -0.57], [0.71, -2.3, 1.21], [-0.81, 1.92, -2.54]]}, {"site": "O6", "mean": -1.77, "tensor": [[-3.05, -1.19, 0.9], [-0.7, -1.23, 0.28], [1.04, 0.47, -1.05]]}, {"site": "O7", "mean": -1.58, "tensor": [[-2.2, 1.32, 1.05], [0.71, -1.34, -0.56], [0.6, -0.67, -1.2]]}, {"site": "O8", "mean": -1.52, "tensor": [[-1.27, -0.27, -1.01], [-0.1, -0.69, -0.03], [-1.21, -0.4, -2.61]]}, {"site": "O9", "mean": -1.67, "tensor": [[-3.07, 1.32, 0.04], [1.36, -1.25, -0.13], [0.25, -0.17, -0.69]]}], "infrared_active_frequencies_cm-1": [66, 79, 85, 103, 114, 123, 131, 142, 161, 165, 193, 199, 204, 233, 242, 262, 277, 283, 296, 303, 308, 331, 335, 365, 378, 385, 422, 450, 490, 508, 540, 744, 806, 839, 861, 871, 894, 925, 956], "permittivity_that_each_adds": [0.25, 0.12, 0.27, 0.05, 0.14, 0.16, 0.13, 0.15, 0.02, 0.13, 0.07, 0.03, 0.1, 0.08, 0.0, 0.0, 0.03, 0.03, 0.02, 0.04, 0.02, 0.04, 0.04, 0.01, 0.04, 0.0, 0.04, 0.03, 0.11, 0.15, 0.17, 0.26, 0.18, 0.04, 0.1, 0.16, 0.19, 0.02, 0.04], "other_optical_frequencies_cm-1": [47, 62, 76, 84, 95, 102, 105, 112, 126, 135, 147, 159, 181, 197, 201, 221, 235, 258, 277, 287, 302, 303, 310, 335, 338, 352, 371, 380, 391, 403, 457, 473, 503, 598, 741, 803, 827, 859, 871, 903, 927, 953], "highest_polar_longitudinal_frequency_cm-1": 984}, "ground_state": {"method": "r²SCAN", "program": "dft", "energy_above_hull_meV_per_atom": 2, "magnetic_order": "antiferromagnetic"}, "notes_on_the_results": {"notes": ["Perturbation theory here doesn't take r²SCAN with spin, so the electronic permittivity is PBEsol+U's, on the same structure. HSE06 gave no electronic permittivity. One of its runs stopped before its end. So PBEsol stood in for HSE06, with a U of 7 eV on Cu and 4.38 eV on Mo. In our tests PBEsol+U's value was 8 to 34% above HSE06's in seven magnets, and 81% in one with a narrow gap, so it doesn't compare well with another crystal's in HSE06.", "Of the 3.43 that the ions add to the mean permittivity, 0.27 comes from the vibration at 85 cm⁻¹ (kinetic energy 48% O, 39% Cu and 13% Mo). The lowest vibration that adds 0.1 or more is at 66 cm⁻¹ (44% Cu, 33% O and 22% Mo), and adds 0.25. The polar vibrations' mean frequency, weighted by what each adds and taken over inverse squares, is 141 cm⁻¹.", "The lowest optical vibration's kinetic energy is 50% O and 43% Cu, and the highest one's 96% O.", "With so narrow a gap the electronic permittivity can be far off.", "The structure's symmetry forbids piezoelectricity.", "A comparison in PBEsol, with a U of 7 eV on Cu and 4.38 eV on Mo, on the crystal relaxed again, gave no result. One of its runs stopped before its end. That relaxation, and any run in PBEsol with phonons or Berry phases, count in this record's times, but not in its values.", "The remaining notes are on the crystal's structure and ground state.", "Without a U, the gap in r²SCAN of a compound with moments on an open d shell can be several times too narrow."]}, "run_times": {"this_property": ["r²SCAN finite-difference Γ-point phonons with their ground state (56 atoms, 36 k-points, spin-polarised): 11 h on 16 vCPUs (AMD EPYC).", "r²SCAN single point with Berry-phase polarisation, 85 runs (56 atoms, 100 k-points, spin-polarised): 12 to 20 min each on 32 vCPUs (AMD EPYC), summing to 24 h.", "HSE06 single point (56 atoms, 12 k-points, spin-polarised): 46 min on 16 vCPUs (AMD EPYC).", "HSE06 DFPT permittivity and Born charges with their ground state, unfinished (56 atoms, 12 k-points, spin-polarised): 20 h on 32 vCPUs (AMD EPYC).", "PBEsol+U single point, 4 runs (56 atoms, spin-polarised): from 28 s (18 k-points) to 3.1 min (60 k-points) on 16 vCPUs, summing to 6.5 min.", "PBEsol+U search for the lowest filling of the orbitals (56 atoms, 4 k-points, spin-polarised, light settings): 2.9 min on 4 vCPUs (AMD EPYC).", "PBEsol+U single point with band energies, 6 runs (56 atoms, 60 k-points, spin-polarised): from 2.6 min (bands at 59 k-points) to 7.0 min (bands at 30 k-points) on 16 vCPUs (AMD EPYC), summing to 26 min.", "PBEsol+U DFPT permittivity and Born charges with their ground state (56 atoms, 24 k-points, 96-point k-mesh for the field's response in a reduced basis, spin-polarised): 32 min on 32 vCPUs (AMD EPYC).", "PBEsol+U relaxation (56 atoms, 18 k-points, spin-polarised, 7 steps): 8.5 min on 16 vCPUs (AMD EPYC).", "PBEsol+U DFPT Γ-point phonons, permittivity and Born charges with their ground state, unfinished (56 atoms, 24 k-points, spin-polarised): 20 h on 16 vCPUs (AMD EPYC).", "Together these used 1941 vCPU-hours."]}}